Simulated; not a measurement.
{"formula": "Ba3Zr2O7", "space_group": "I4/mmm", "property": "point defect", "of": {"defect": "Er on Ba's site", "site": ["Ba", "4e", 0, 0, 0.186]}, "method": {"name": "r²SCAN supercell at one k-point, searched from several starting structures in PBEsol, corrected for its size, and set against HSE06's band edges, with the 4f electrons of Er held in the core, as many as Er³⁺ has", "program": "VASP 6.6.1, with our DFT code for the band edges and the permittivity, and pydefect 0.10.1 for the correction", "known_error": "This sort of defect wasn't checked systematically, but donors' levels deeper than 0.1 eV were 0.4 eV from measured ones on average, and anion vacancies' 0.6 eV; any level at which the 4f shell of Er gains or loses an electron is missing, and so is any charge that needs one; formation energies were 0.5 eV off for Schottky and Frenkel pairs, nearly all in halides, and a like calculation of neutral oxygen vacancies was 0.8 eV off."}, "notes": ["Charges from +1 to −1 were calculated, in a supercell of 108 atoms whose images lie 12.6 Å apart. There, at one mean-value k-point, away from Γ, VASP relaxed twelve defect structures with PBEsol, and then, with r²SCAN, the best at each charge that the defect held. A relaxation stops, often at its first step in the second functional, once it is predicted to gain under 4 meV more in the first or 8 meV in the second, and that gain is counted. One that runs out of steps may have up to 50 meV left. The size correction (after Kumagai and Oba) uses a static permittivity of 24 to 45 by axis. Of two sites it is on the one that is lowest at a charge of +1, by 0.52 eV in PBEsol. Its other charges were started only there, and on another site its levels may differ.", "The remaining notes are on the crystal's structure and ground state.", "The gap in r²SCAN is typically 20 to 30% too narrow, by our tests."], "caution": "Some of these results are doubtful; see the notes after them.", "structure": {"cell": {"a": 4.204, "c": 21.853}, "sites": [["Ba", "2a", 0, 0, 0], ["Ba", "4e", 0, 0, 0.186], ["Zr", "4e", 0, 0, 0.4027], ["O", "2b", 0, 0, 0.5], ["O", "4e", 0, 0, 0.307], ["O", "8g", 0, 0.5, 0.0962]], "relaxed_in": "r²SCAN", "starting_structure": "a calculated one from the Materials Project"}, "values": {"host_band_gap_eV": 4.68, "stable_charges": [1, 0], "transition_levels": [{"charges": "+1/0", "above_valence_band_eV": 4.68, "below_conduction_band_eV": 0.0, "kind": "shallow donor"}], "formation_energy_with_fermi_level_at_valence_band_top_eV": {"+1": -2.2, "0": 2.48}, "formation_energy_with_fermi_level_in_mid_gap_eV": 0.14, "growth_for_these_energies": {"favours_the_defect": "most", "chemical_potentials_from_elements_at_0_K_eV": {"Er": -1.39, "Ba": 0.0}, "in_equilibrium_with": ["elemental Ba", "solid Ba₄Zr₃O₁₀ from Alexandria", "solid BaEr₂O₄ from the Materials Project"]}}, "ground_state": {"method": "r²SCAN", "program": "our DFT code", "energy_above_hull_meV_per_atom": 0, "magnetic_order": "none"}, "notes_on_the_results": {"notes": ["Aligned by the mean electrostatic potential, HSE06's valence-band top lies 0.72 eV below r²SCAN's, and its conduction-band bottom 0.28 eV above r²SCAN's, whose gap is 3.69 eV with the supercell's settings. Unless it is said below, a deep level stays put while those edges move, so its depth changes by that edge's shift.", "The level (+1/0) is shallow: no deeper state of its electron was found by a search that began in PBEsol, and a hydrogen-like model with a calculated band mass of 0.54 free-electron masses binds it by under 0.01 eV.", "At a charge of +1, it has 6 O at 2.20 to 2.64 Å, where Ba had 9 O at 2.64 to 2.98 Å (of which 3 O are now 3.36 to 3.55 Å away), and lies 0.5 Å off the site.", "The 4f electrons of Er are held in the core, so any band edge, level or trapping that they would bring is left out. At a charge of −1 the extra electrons spread widely from each of the search's usual starting structures that settled in PBEsol, whose conduction band lies too low. So four distorted starting structures were relaxed again at a k-point where that band lies 0.42 eV higher. None gave a settled structure with those electrons localised in the gap. A DX centre isn't ruled out.", "O₂ is taken as no richer than at 1000 K and 1 bar, and all else is at 0 K. With the Fermi level less than 2.20 eV above the valence-band top its energy is below zero, so it would form until it had pushed the Fermi level back.", "Only the nearest neighbours are listed, so longer bonds may be left out. HSE06 often makes so wide a gap too narrow, by a few tenths of an eV or, in the widest, by over 2 eV, so levels may lie further from one edge or both than is given, and one just inside the true gap may be missed. The edges' error also passes into the formation energies of charged states, and of those with a shallow or localised carrier."]}, "run_times": {"this_property": ["Our DFT code, r²SCAN single point (12 atoms, 64 k-points): 7 s on 4 vCPUs (Intel Xeon 6975P-C).", "Our DFT code, HSE06 single point with band energies (12 atoms, 25 k-points, bands at 5 k-points): 49 s on 16 vCPUs (AMD EPYC).", "Our DFT code, r²SCAN single point with band energies (12 atoms, 147 k-points, bands at 4 k-points): 11 s on 4 vCPUs (AMD EPYC).", "Our DFT code, r²SCAN DFPT Γ-point phonons, permittivity and Born charges with their ground state (12 atoms, 64 k-points, further k-points of its own for the field's response): 58 s on 4 vCPUs (AMD EPYC).", "pydefect, finite-size charge corrections, 15 runs: 2 to 3 s each on 4 vCPUs, summing to 34 s.", "Its runs, timed or not, include those on the perfect crystal, and any on an element, but not those behind its hull of competing phases."]}}